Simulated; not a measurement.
{"formula": "Rb3AlAs2", "space_group": "Ibam", "property": "orbital make-up of the electronic states", "method": {"name": "r²SCAN+rVV10, with Löwdin's projections of the states", "program": "our DFT code", "known_error": "In our tests on 61 crystals, our DFT code and VASP agreed within 0.05 eV on a centre and 1 point on a share nine times in ten, but another choice of orbitals often changes a share by 10 to 60% of itself, and typically moves a centre by 0.1 eV, or by 0.3 for an early metal's d and 0.7 for a metal's p."}, "notes": ["Our DFT code projects the states on free atoms' orbitals, made orthogonal by Löwdin's method, and our own script averages over energy, so counts and shares are approximate.", "A shell's centre is the mean energy of the middle 80% of its filled states, over all its element's atoms, and its marks are the means around their 10% and 90% points. Its count includes its share of the bonds, so a formally empty shell has one too.", "Energies are from the valence-band top, and states are counted down to −17 eV. A shell may have gaps between its marks, so its centre is a mean and needn't be a level. Weight in a distant band can pull a mark far out, and the centre too.", "The shares of the highest filled and the lowest empty state are means over any states that are degenerate with them. Those within 0.3 eV can differ, since a flatter band nearby can outweigh that state.", "These states are calculated without spin–orbit coupling, which would split Rb 4p."], "caution": "Some of these results are doubtful; see the notes after them.", "structure": {"cell": {"a": 8.088, "b": 14.829, "c": 6.715}, "sites": [["Rb", "4a", 0, 0, 0.25], ["Rb", "8j", 0.2128, 0.3211, 0], ["Al", "4b", 0.5, 0, 0.25], ["As", "8j", 0.1712, 0.5887, 0]], "relaxed_in": "r²SCAN+rVV10", "starting_structure": "a calculated one, made by putting other elements into a structure from the Materials Project or the Crystallography Open Database and relaxing it with the learned potential PET-OMat"}, "values": {"filled_shells": {"Rb 4p": {"electrons_per_atom": 6.0, "centre_eV": -12.31, "lower_mark_eV": -12.7, "upper_mark_eV": -12.0}, "Al 3p": {"electrons_per_atom": 1.9, "centre_eV": null, "lower_mark_eV": null, "upper_mark_eV": -1.2}, "As 4s": {"electrons_per_atom": 1.6, "centre_eV": -9.66, "lower_mark_eV": -10.8, "upper_mark_eV": -6.4}, "As 4p": {"electrons_per_atom": 4.4, "centre_eV": -1.44, "lower_mark_eV": -3.8, "upper_mark_eV": -0.4}}, "shares_within_0.3_eV_of_the_valence_band_top_percent": {"As 4p": 92, "the rest": 7}, "shares_within_0.3_eV_of_the_conduction_band_bottom_percent": {"As 4s": 21, "As 4p": 10, "the rest": 69}, "shares_of_the_highest_filled_state_percent": {"As 4p": 94, "the rest": 6}, "shares_of_the_lowest_empty_state_percent": {"As 4s": 24, "the rest": 75}}, "ground_state": {"method": "r²SCAN+rVV10", "program": "our DFT code", "energy_above_hull_meV_per_atom": 10, "magnetic_order": "none"}, "notes_on_the_results": {"notes": ["Part of Al 3p lies far down, among the s bands, which pull its lower mark down to −10.5 eV, and can pull its centre too, which comes out at −4.38 eV, so neither is given as a value.", "The highest energy at which Rb 4p holds most of the states is −11.79 eV, and the next band begins 1.00 eV above that.", "The rest of the states lies in shells that aren't named, such as most elements' outer s, or in no orbital, as between the atoms. At the conduction-band bottom it is so large that the named shells are a poor description. Most metals' empty p shells aren't projected on, so their neighbours' counts and shares take in part of that weight.", "The remaining notes are on the crystal's structure and ground state.", "At its size, the gap in r²SCAN+rVV10 is typically 20 to 40% too narrow, by our tests, and can be under half the real one."]}, "run_times": {"this_property": ["Our DFT code, r²SCAN+rVV10 single point with density of states (12 atoms, 5×5×5 k-mesh, 9×9×9 k-mesh for the density of states): 48 s on 16 vCPUs (Intel Xeon)."]}}